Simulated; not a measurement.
{"formula": "BaNiScS3", "space_group": "P-1", "property": "refractive index and optical absorption", "method": {"name": "r²SCAN by independent particles, moved to HSE06's gap, without excitons, local fields, phonons or spin–orbit coupling", "program": "dft", "known_error": "We have no test on magnets, and in our tests on 54 other crystals with direct gaps over 1.2 eV, it missed the refractive index measured below the gap by 3% on average."}, "notes": ["HSE06 can open a false gap in a magnetic chalcogenide, pnictide or intermetallic compound of V, Cr, Fe, Co or Ni that is really a metal, or make a real gap far too wide: in one of our tests three times the measured one.", "The onsets share the error of HSE06's gap. In our tests on 44 magnetic insulators of 3d metals, HSE06 missed the measured gap, mostly an edge of absorption, by 0.7 eV on average, and was usually too wide.", "The remaining notes are on the crystal's structure and ground state.", "r²SCAN's large moments can open a gap in a chalcogenide or pnictide of Fe, Co or Ni that is really a metal, as FeSe is, though a real gap may also be over twice as wide.", "r²SCAN can choose the wrong magnetic order, or give one to a crystal that really has none."], "caution": "Some of these results are doubtful; see the notes after them.", "values": {"refractive_index_at_long_wavelengths": 2.7, "electronic_permittivity": 7.34, "refractive_index_at_589_nm": 2.51, "refractive_index_at_589_nm_by_polarisation": {"at 34° from a": 1.81, "at 33° from b": 2.62, "at 56° from a": 3.1}, "birefringence_at_long_wavelengths": 0.47, "birefringence_at_589_nm": 1.286, "abbe_number": null, "onset_of_direct_absorption_at_1_per_μm_eV": 1.4, "onset_above_band_gap_eV": 0.05, "onset_of_direct_absorption_at_10_per_μm_eV": 1.69, "direct_absorption_at_589_nm_per_μm": 8.8, "efficiency_of_an_ideal_solar_cell_0.5_μm_thick_by_direct_absorption_percent": 31.8}, "structure": {"cell": {"a": 3.848, "b": 8.292, "c": 8.741, "alpha": 72.05, "beta": 89.72, "gamma": 89.7}, "sites": [["Ba", "2i", 0.2445, 0.2939, 0.2455], ["Ni", "2i", 0.2171, 0.422, 0.5843], ["Sc", "2i", 0.2471, 0.8236, 0.1563], ["S", "2i", 0.2519, 0.9611, 0.8438], ["S", "2i", 0.2532, 0.3829, 0.8598], ["S", "2i", 0.2661, 0.7144, 0.4628]], "relaxed_in": "r²SCAN", "starting_structure": "a calculated one from the Alexandria database"}, "ground_state": {"method": "r²SCAN", "program": "dft", "energy_above_hull_meV_per_atom": 31, "magnetic_order": "antiferromagnetic"}, "notes_on_the_results": {"notes": ["Every transition is moved up by 0.74 eV, which makes the least direct gap 1.35 eV, as in HSE06. That is also its band gap.", "The transition across r²SCAN's least direct gap is weak: its Kane energy 2|p|²/m is 0.04 eV, as a mean over polarisations. The first transition at that point whose mean Kane energy is 1 eV or more lies 2.52 eV higher.", "Some polarisation reaches 1 per μm at 1.35 eV, and at 1.67 eV all of them do, a spread of 0.32 eV. The first polarisation lies at 47° from c and the last at 36° from b, 85° apart.", "Up to 8 eV, the mean ε₂, smoothed by 0.1 eV, has peaks of 4.3 at 1.8 eV, 5.3 at 3.0 eV and 7.1 at 6.6 eV.", "Light of 589 nm lies above the direct gap, so the index there is the real part of a complex one, which we haven't tested and which can change fast with the wavelength. The mean index rises by 0.1313 from 656 to 486 nm, for an Abbe number of 11.5, which doesn't count, since the crystal absorbs at or near those wavelengths.", "The mean indices, the absorption, its onsets and the efficiency are from n and k averaged over the three principal polarisations, whose permittivities are the eigenvalues of the complex tensor. The electronic permittivity is the mean of those eigenvalues in the static limit, and so needn't be the mean index squared. At 589 nm the three polarisations have indices of 1.82, 2.62 and 3.09, and coefficients 4πk/λ of 16, 2.3 and 7.9 per μm. The onsets that are given for single polarisations are for linear ones, which needn't be these. Where the polarisations differ much, a real film or powder can be far from their mean, depending on its grains' size and orientation.", "Sunlight (AM1.5G) offers 34.7 mA/cm² above the band gap of 1.35 eV, of which a film 500 nm thick on a mirror, with no reflection at its front, absorbs 32.9. With only the radiative loss of a perfect absorber with that gap, a film's efficiency would be 31.8%. That is as uncertain as the absorption near the edge.", "The shift exceeds the gap that it corrects, so the strength of the absorption near the edge is uncertain. Where that absorption is strong, the index is uncertain too, even at long wavelengths. In a magnet one shift for all transitions is crude, and those within an ion's own shell, which colour many such crystals, are missing.", "The remaining notes are on the crystal's structure and ground state.", "The crystal's relaxation began in space group P2_1/m with 12 atoms in the primitive cell, and didn't keep that symmetry.", "Against the structure on which the magnetic orders were first compared, the lowest one's relaxation shifts atoms by up to 0.13 Å."]}, "run_times": {"this_property": ["HSE06 single point with band energies (24 atoms, 18 k-points, bands at 7 k-points, spin-polarised): 68 s on 32 vCPUs (AMD EPYC).", "r²SCAN single point with independent-particle optics (24 atoms, 80 k-points, 274 bands, k·p interpolation between the k-points, spin-polarised): 3.3 min on 16 vCPUs (AMD EPYC).", "r²SCAN single point with independent-particle optics (24 atoms, 80 k-points, 1 k-point for the optics, 95 empty bands, spin-polarised): 74 s on 16 vCPUs (AMD EPYC).", "Together these used 1.8 vCPU-hours."]}}